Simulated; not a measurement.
{"reaction": "Sc(thd)3 → Sc(thd)2 + thd", "what": "Loss of thd from tris(2,2,6,6-tetramethyl-3,5-heptanedionato)scandium as a radical, in the gas", "ligands": {"thd": "2,2,6,6-tetramethyl-3,5-heptanedionato"}, "about": "Each species is calculated as one uncharged molecule in vacuum, in its lowest form found, whatever its form in a real solid, liquid or vapour. Molecules are chosen to fill series, and some have never been made.", "series": ["Loss of thd from M(thd)3 as a radical, in the gas", "Loss of X from ScX3 as a radical, in the gas"], "method": {"program": "The DFT code, in Gaussian basis sets, with all electrons and scalar relativity (X2C).", "structures": "Shapes, conformers and spins were searched with the learned potential OrbMol-v2. The lowest few of each spin were then relaxed in PBE0-D3(BJ), which also gave the harmonic vibrations. That used x2c-TZVPPall on C and H, and the energies' basis on other atoms.", "energies": "Single points on those structures, each with a search for lower electronic states, in x2c-TZVPPall (quadruple zeta from K on) with added diffuse functions, and with no counterpoise correction. Open shells are unrestricted, and so is a singlet where that lowers it. Each species has the spin that is lowest in ωB97M-V, which is the main method. ωB97M(2) is a double hybrid. Its second-order term can fail badly for a partly filled d shell, above all in the first row.", "thermal_terms": "An ideal gas at 1 bar, of rigid rotors with PBE0-D3(BJ)'s unscaled harmonic vibrations. The entropy of modes under about 100 cm⁻¹ is damped by Grimme's formula. Only one conformer counts, so entropies and free energies of floppy molecules are rough. All the methods share these terms, and the spin–orbit shift.", "charges_and_bond_orders": "Intrinsic charges and spin populations come from the DFT code's own form of intrinsic atomic orbitals, and bond orders are Wiberg–Mayer indices in similar orbitals.", "spin_orbit_coupling": "Only degenerate radicals' first-order lowering is counted, from their PBE0 orbitals, or for a free atom from the DFT code's built-in PBE atom."}, "check_against_measurements": "This reaction counts as unchecked, as the check had too few cases like it. On 30 measured transition metals' bond enthalpies (nearly all to F, Cl or methyl, and none of them to Zr or Hf), ωB97M-V is off by a mean of 18 kJ/mol (4.8%), and passes the marks that were set beforehand.", "check_of_the_search": "Of 139 random reactions that were searched again, with 2.5 times the effort and other random starts, 0 of 263 species and 2 of 32 saddles came out over 4 kJ/mol lower. The largest fall in a barrier was 41 kJ/mol (13%). The reaction enthalpies moved by a mean of 0.1 kJ/mol (0.04%). That leaves out 1 whose repeat hadn't ended.", "doubts": ["Some of these results are doubtful; see the notes after them."], "products_less_reactants": {"enthalpy_at_298_K_kJ_per_mol": {"ωB97M-V": 528.3, "PBE0-D3(BJ)": 467.0, "r²SCAN-D4": 448.9, "ωB97M(2)": 524.9}, "agreement": "The 4 values agree on its sign. They span 79 kJ/mol, or 15% of ωB97M-V's.", "its_parts_kJ_per_mol": {"ωB97M-V electronic energy": 544.6, "spin–orbit shift": 0.0, "PBE0-D3(BJ) zero-point energy": -16.8, "heating to 298 K": 0.4}, "PBE0-D3(BJ)_entropy_at_298_K_J_per_mol_K": 227, "ωB97M-V_Gibbs_energy_at_1_bar_kJ_per_mol": {"298 K": 461, "500 K": 411, "700 K": 362}, "D3(BJ)_dispersion's_part_of_PBE0's_value_kJ_per_mol": 47.3}, "the_broken_bond_in_PBE0-D3(BJ)": {"ligand": "thd", "binds": "by 2 of its 2 possible donor atoms", "distances_Å": {"Sc–O": [2.085, 2.086]}, "sum_of_those_bonds'_orders": 0.84, "ligand's_intrinsic_charge_e": -0.5, "ligand's_Bader_charge_e": -0.75, "electronic_energy_to_part_the_unrelaxed_fragments_kJ_per_mol": 618, "their_relaxation_afterwards_kJ_per_mol": {"the rest": -92, "the ligand": -43}}, "ceilings_on_the_rate": {"method": "A rough ceiling, as no path was searched: the equilibrium constant, times the rate at which the two products would rejoin if every collision of hard spheres 5 Å across did so, and at most kT/h. A barrier to rejoining, a change of spin or the need to line up makes the real rate lower, perhaps by powers of ten. It's the forward rate alone, in the high-pressure limit, so a small molecule at a reactor's pressure can be far slower, and a surface far faster. The rates aren't checked against measurements, and an error of 10 kJ/mol changes one 8-fold at 300 °C. The methods share their entropies, whose error can be tenfold too, and isn't in the spread.", "200 °C": {"log10_of_the_rate_per_s": {"ωB97M-V": -36.6, "PBE0-D3(BJ)": -29.8, "r²SCAN-D4": -27.8, "ωB97M(2)": -36.2}, "spread_across_methods_in_powers_of_ten": 8.8, "in_ωB97M-V": {"set_by": "the products' parting", "ΔH_kJ_per_mol": 527, "log10_of_the_prefactor_of_exp(−ΔH/RT)_per_s": 21.6}}, "300 °C": {"log10_of_the_rate_per_s": {"ωB97M-V": -26.3, "PBE0-D3(BJ)": -20.8, "r²SCAN-D4": -19.1, "ωB97M(2)": -26.0}, "spread_across_methods_in_powers_of_ten": 7.2, "in_ωB97M-V": {"set_by": "the products' parting", "ΔH_kJ_per_mol": 527, "log10_of_the_prefactor_of_exp(−ΔH/RT)_per_s": 21.7}}, "400 °C": {"log10_of_the_rate_per_s": {"ωB97M-V": -19.1, "PBE0-D3(BJ)": -14.4, "r²SCAN-D4": -13.0, "ωB97M(2)": -18.9}, "spread_across_methods_in_powers_of_ten": 6.2, "in_ωB97M-V": {"set_by": "the products' parting", "ΔH_kJ_per_mol": 526, "log10_of_the_prefactor_of_exp(−ΔH/RT)_per_s": 21.7}}}, "species": [{"species": "Sc(thd)3", "name": "tris(2,2,6,6-tetramethyl-3,5-heptanedionato)scandium", "formula": "C33H57O6Sc", "spin": "singlet", "starts_relaxed": {"by the learned potential": 68, "by DFT, until clearly higher": 2}, "in_PBE0-D3(BJ)": {"bonds_to_the_centre": [{"ligand": "thd", "count": 2, "binds": "by 2 of its 2 possible donor atoms", "distances_Å": {"Sc–O": [2.072, 2.083]}, "sum_of_those_bonds'_orders": 0.86, "ligand's_intrinsic_charge_e": -0.48}, {"ligand": "thd", "count": 1, "binds": "by 2 of its 2 possible donor atoms", "distances_Å": {"Sc–O": [2.085, 2.086]}, "sum_of_those_bonds'_orders": 0.84, "ligand's_intrinsic_charge_e": -0.5}], "angles_degrees": {"O–Sc–O": [80, 81, 87, 93, 95, 106, 166, 173]}, "centre's_charge_e": {"intrinsic": 1.46, "Bader": 2.21}, "dipole_moment_D": 1.19, "highest_filled_level_eV": -6.47, "orbital_gap_eV": 5.12, "zero_point_energy_kJ_per_mol": 2224.3, "entropy_at_298_K_J_per_mol_K": 1112, "strongest_harmonic_infrared_bands_[cm⁻¹,km/mol]": [[1487, 427], [1569, 1425], [1630, 1747], [3046, 442], [3120, 457]], "atoms_Å": "Sc 0.000 0.000 0.000; C -0.914 3.678 -2.595; C 0.413 3.078 -3.073; C 1.382 4.202 -3.412; C 0.168 2.221 -4.316; C 0.904 2.158 -1.960; O 0.136 1.187 -1.693; C 2.110 2.396 -1.294; C 2.616 1.557 -0.295; C 3.964 1.826 0.367; C 4.686 3.048 -0.182; C 4.836 0.584 0.167; C 3.693 2.023 1.863; O 2.009 0.534 0.134; H -1.339 4.308 -3.380; H -1.626 2.890 -2.352; H -0.767 4.294 -1.705; H 0.963 4.809 -4.217; H 2.345 3.817 -3.754; H 1.556 4.861 -2.559; H -0.524 1.410 -4.094; H -0.257 2.837 -5.112; H 1.101 1.788 -4.684; H 2.700 3.242 -1.595; H 4.904 2.946 -1.246; H 5.636 3.172 0.341; H 4.106 3.962 -0.033; H 4.334 -0.303 0.553; H 5.052 0.423 -0.891; H 5.785 0.708 0.693; H 4.636 2.164 2.395; H 3.180 1.156 2.278; H 3.070 2.904 2.033; C 1.197 -1.822 4.243; C -0.229 -1.264 4.233; C -0.550 -0.661 5.593; C -1.217 -2.396 3.930; C -0.323 -0.269 3.080; O -0.027 -0.745 1.948; C -0.713 1.058 3.285; C -0.835 1.983 2.244; C -1.235 3.433 2.502; C -0.076 4.310 2.017; C -2.480 3.723 1.660; C -1.526 3.739 3.964; O -0.624 1.703 1.030; H 1.444 -2.262 3.278; H 1.923 -1.035 4.458; H 1.289 -2.589 5.015; H 0.138 0.146 5.850; H -1.569 -0.273 5.634; H -0.458 -1.431 6.362; H -1.130 -3.177 4.688; H -2.246 -2.028 3.938; H -1.016 -2.830 2.951; H -0.930 1.381 4.287; H 0.162 4.093 0.976; H -0.346 5.365 2.106; H 0.821 4.138 2.617; H -2.290 3.513 0.608; H -3.324 3.111 1.985; H -2.762 4.773 1.765; H -2.353 3.137 4.346; H -1.806 4.789 4.066; H -0.652 3.567 4.596; C 1.379 -4.354 0.486; C 0.419 -4.291 -0.707; C -0.475 -5.522 -0.702; C 1.225 -4.249 -2.008; C -0.343 -2.975 -0.587; O 0.378 -1.935 -0.638; C -1.731 -2.948 -0.423; C -2.474 -1.764 -0.347; C -3.995 -1.782 -0.222; C -4.339 -1.082 1.097; C -4.566 -0.978 -1.392; C -4.595 -3.181 -0.224; O -1.957 -0.611 -0.369; H 0.829 -4.383 1.430; H 1.991 -5.257 0.421; H 2.035 -3.484 0.499; H -1.180 -5.515 -1.536; H -1.041 -5.609 0.228; H 0.142 -6.418 -0.797; H 1.872 -3.373 -2.031; H 0.564 -4.212 -2.877; H 1.843 -5.146 -2.089; H -2.260 -3.884 -0.400; H -3.940 -1.636 1.949; H -5.424 -1.017 1.210; H -3.922 -0.075 1.117; H -5.652 -0.904 -1.295; H -4.146 0.027 -1.408; H -4.343 -1.460 -2.346; H -4.232 -3.779 0.614; H -5.681 -3.108 -0.131; H -4.377 -3.715 -1.150"}}, {"species": "Sc(thd)2", "name": "bis(2,2,6,6-tetramethyl-3,5-heptanedionato)scandium", "formula": "C22H38O4Sc", "spin": "doublet", "⟨S²⟩_in_ωB97M-V": 0.765, "starts_relaxed": {"by the learned potential": 64, "by DFT, until clearly higher": 2}, "in_PBE0-D3(BJ)": {"bonds_to_the_centre": [{"ligand": "thd", "count": 2, "binds": "by 2 of its 2 possible donor atoms", "distances_Å": {"Sc–O": [1.98, 1.981]}, "sum_of_those_bonds'_orders": 1.21, "ligand's_intrinsic_charge_e": -0.69}], "angles_degrees": {"O–Sc–O": [88, 121]}, "centre's_charge_e": {"intrinsic": 1.38, "Bader": 2.03}, "centre's_intrinsic_spin_population": 0.31, "dipole_moment_D": 0.0, "highest_filled_level_eV": -3.46, "orbital_gap_eV": 1.57, "zero_point_energy_kJ_per_mol": 1476.7, "entropy_at_298_K_J_per_mol_K": 817, "strongest_harmonic_infrared_bands_[cm⁻¹,km/mol]": [[184, 1305], [919, 1282], [1233, 1007], [1298, 1282], [1394, 1302]], "atoms_Å": "Sc 0.000 0.000 0.000; C 1.370 2.932 -3.426; C -0.146 2.899 -3.199; C -0.787 1.948 -4.216; C -0.711 4.298 -3.398; C -0.399 2.338 -1.809; O 0.074 1.145 -1.615; C -1.084 3.052 -0.824; C -1.357 2.614 0.472; C -2.110 3.464 1.482; C -3.358 2.689 1.915; C -1.199 3.673 2.696; C -2.530 4.821 0.934; O -0.989 1.451 0.916; H 1.854 3.616 -2.726; H 1.588 3.272 -4.441; H 1.802 1.941 -3.292; H -0.572 2.288 -5.231; H -0.398 0.937 -4.098; H -1.872 1.917 -4.090; H -1.795 4.319 -3.268; H -0.493 4.635 -4.413; H -0.265 5.017 -2.708; H -1.434 4.034 -1.090; H -4.037 2.540 1.073; H -3.893 3.244 2.689; H -3.087 1.712 2.315; H -1.731 4.230 3.471; H -0.306 4.239 2.422; H -0.884 2.716 3.112; H -3.063 5.375 1.709; H -3.200 4.722 0.078; H -1.669 5.421 0.632; C 4.355 -1.662 0.685; C 3.318 -2.198 1.678; C 3.633 -3.653 1.994; C 3.387 -1.377 2.971; C 1.940 -1.998 1.069; O 1.647 -0.764 0.791; C 1.063 -3.058 0.830; C -0.215 -2.962 0.277; C -1.101 -4.175 0.051; C -2.399 -3.966 0.838; C -0.457 -5.484 0.488; C -1.426 -4.251 -1.445; O -0.742 -1.834 -0.088; H 4.155 -0.619 0.442; H 4.342 -2.240 -0.242; H 5.356 -1.733 1.116; H 4.634 -3.721 2.426; H 3.618 -4.275 1.096; H 2.931 -4.072 2.717; H 2.670 -1.747 3.706; H 3.168 -0.328 2.774; H 4.387 -1.448 3.405; H 1.405 -4.042 1.098; H -3.088 -4.792 0.650; H -2.201 -3.926 1.912; H -2.884 -3.036 0.543; H -1.148 -6.308 0.298; H -0.227 -5.485 1.556; H 0.462 -5.688 -0.064; H -1.891 -3.326 -1.786; H -0.520 -4.418 -2.033; H -2.114 -5.077 -1.637"}}, {"species": "thd", "name": "the neutral radical of the 2,2,6,6-tetramethyl-3,5-heptanedionato ligand", "formula": "C11H19O2", "smiles": "CC(C)(C)C(=O)C=C([O])C(C)(C)C", "spin": "doublet", "⟨S²⟩_in_ωB97M-V": 0.768}], "notes_on_the_results": {"doubts": ["Without the double hybrid the functionals' values of the reaction energy still span 79 kJ/mol, and no CCSD(T) decides between them."]}, "run_times": ["search over shapes, conformers and spins, with the learned potential OrbMol-v2, 3 runs (32 to 97 atoms): 176 to 1,399 s each on 4 vCPUs (AMD EPYC, Intel Xeon).", "PBE0-D3(BJ) relaxations and vibrations, in the DFT code, 2 runs (65 to 97 atoms): 143 to 220 s each on one H200.", "single points in four functionals, with PBE0's charges and bond orders, in the DFT code, 2 runs (65 to 97 atoms): 67 to 85 s each on one H200.", "PBE0-D3(BJ) relaxations and vibrations, in the DFT code (32 atoms): 229 s on 16 vCPUs (AMD EPYC).", "single points in four functionals, with PBE0's charges and bond orders, in the DFT code (32 atoms): 104 s on 16 vCPUs (AMD EPYC).", "PBE0-D3(BJ) single points of the two unrelaxed fragments, in the DFT code (65 atoms): 71 s on 32 vCPUs (Intel Xeon)."]}